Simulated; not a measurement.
{"formula": "CsIClF", "space_group": "R3m", "property": "relaxed structure and formation energy", "method": {"name": "r²SCAN+rVV10", "program": "dft"}, "notes": ["The values with spin–orbit coupling rest on a further run, with no atom moved. All the others leave it out.", "The hull is built from a list of measured and predicted phases of these elements, in the same method. Most of those were relaxed by a learned potential and then loosely by DFT, which in a few left the potential's cell as it was.", "The formation energy is relative to bcc Cs, solid I₂, Cl₂ molecules and F₂ molecules.", "Our list of phases has no other structure of this formula, so none was compared.", "The gap of a halide in r²SCAN+rVV10 is typically 25 to 35% too narrow, by our tests.", "With spin–orbit coupling a gap in r²SCAN+rVV10 is usually too narrow, so it needn't be nearer the real one than the gap without."], "values": {"formation_energy_eV_per_atom": -1.675, "energy_above_hull_meV_per_atom": 51, "cohesive_energy_eV_per_atom": 2.78, "band_gap_eV": 2.83, "gap_is_direct": false, "least_direct_gap_eV": 3.0, "density_g_per_cm3": 4.21, "volume_Å3_per_atom": 30.99, "magnetic_order": "none", "formation_energy_with_spin_orbit_eV_per_atom": -1.677, "band_gap_with_spin_orbit_eV": 2.68, "least_direct_gap_with_spin_orbit_eV": 2.78, "dimensions_of_bonding": 3, "is_polar": true, "nearest_neighbours_Å": {"I–F": 2.1, "I–Cl": 2.53, "Cs–F": 3.09}, "neighbours": {"Cs": "4 F (1 at 3.09 and 3 at 3.63 Å), 4 Cl (1 at 3.47 and 3 at 3.58 Å) and 3 I at 3.86 Å [3 more I at 4.24 Å]", "I": "1 F at 2.10 Å, 1 Cl at 2.53 Å (F–I–Cl 180°) and 3 Cs at 3.86 Å", "Cl": "1 I at 2.53 Å and 4 Cs (1 at 3.47 and 3 at 3.58 Å)", "F": "1 I at 2.10 Å and 4 Cs (1 at 3.09 and 3 at 3.63 Å)"}, "lowest_mixture_of_other_formulas": [{"formula": "Cs2IF7", "space_group": "C2/c", "share_of_atoms": 0.357, "formation_energy_eV_per_atom": -2.312, "structure_is_from": "Alexandria"}, {"formula": "CsICl2", "space_group": "R-3m", "share_of_atoms": 0.286, "formation_energy_eV_per_atom": -1.385, "structure_is_from": "the Materials Project"}, {"formula": "CsI2Cl", "space_group": "Pnma", "share_of_atoms": 0.286, "formation_energy_eV_per_atom": -1.178, "structure_is_by_analogy": true}, {"formula": "CsCl", "space_group": "Pm-3m", "share_of_atoms": 0.071, "formation_energy_eV_per_atom": -2.341, "structure_is_from": "the Materials Project"}], "energy_above_that_mixture_meV_per_atom": 51}, "structure": {"cell": {"a": 6.191, "c": 11.202}, "sites": [["Cs", "3a", 0, 0, 0], ["I", "3a", 0, 0, 0.4638], ["Cl", "3a", 0, 0, 0.69], ["F", "3a", 0, 0, 0.2762]], "relaxed_in": "r²SCAN+rVV10", "before_relaxation": {"source": "a calculated one from the Open Quantum Materials Database", "space_group": "R3m", "cell": {"a": 6.179, "c": 11.63}, "sites": [["Cs", "3a", 0, 0, 0], ["I", "3a", 0, 0, 0.4744], ["Cl", "3a", 0, 0, 0.6926], ["F", "3a", 0, 0, 0.2922]]}}, "notes_on_the_results": {"notes": ["DFT reaches this structure both by itself and after a learned potential has taken the relaxation's first steps. No distortion of lower symmetry was looked for, except any that an order of spins or orbitals brings, so the crystal may be unstable against one.", "No moments survive from a start with parallel spins.", "The band gap is indirect, from the zone-boundary point k = (0, 0.5, 1) to a point near k = (0, 0, 0.61). The least direct gap lies at the zone-boundary point k = (0, 0, 1.5). Here k is in the reciprocal axes of the conventional cell."], "on_the_method": {"known_error": "On compounds with a large volume per atom in our tests, it missed measured formation enthalpies by 0.06 eV per atom and volumes by 1.7% on average. Its competing phases and elements may have used any of our builds. Put on one zero, their energies agreed within 0.13 meV per atom in nine of ten, but about one magnetic run in fifty ended in another state."}}, "run_times": {"relaxation_and_ground_state": ["The learned potential PET-MAD, first guess at the structure, which DFT may not use (4 atoms): 11 s on 4 vCPUs (Intel Xeon).", "r²SCAN+rVV10 single point, 4 runs (4 atoms): from 3 s (50 k-points) to 9 s (7×7×7 k-mesh) on 4 vCPUs, summing to 23 s.", "r²SCAN+rVV10 relaxation, 2 runs (4 atoms): 6 s (50 k-points, 4 steps) and 9 s (72 k-points, 7 steps) on 4 vCPUs (Intel Xeon).", "r²SCAN+rVV10 single point with band energies, 2 runs (4 atoms, 80 k-points): 5 s (bands at 27 k-points) and 15 s (bands at 71 k-points) on 4 vCPUs (Intel Xeon).", "r²SCAN+rVV10+SOC single point with band energies (4 atoms, 50 k-points, bands at 10 k-points): 7 s on 4 vCPUs (Intel Xeon).", "r²SCAN+rVV10+SOC single point with band energies (4 atoms, 50 k-points, with a search for the band edges over many further k-points): 6 s on 16 vCPUs (Intel Xeon).", "Together these used 6.7 vCPU-minutes."]}}